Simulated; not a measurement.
{"formula": "Rb2SiBrCl5", "space_group": "I4mm", "property": "band gap", "method": {"name": "HSE06, without phonons or spin–orbit coupling, but for the values that name the coupling", "program": "dft", "known_error": "In our tests on 150 semiconductors to which it gave 1 to 4 eV, HSE06 missed the measured gap by 0.3 eV on average, and was up to about 1 eV too narrow in ionic ones."}, "notes": ["The change that spin–orbit coupling makes to the gap is from HSE06 made self-consistent with it.", "In our tests on 16 gaps under 4 eV, HSE06 with the coupling was 0.2 eV narrower than measured on average, and it can be 1 eV narrower in an ionic crystal."], "structure": {"cell": {"a": 6.971, "c": 9.826}, "sites": [["Rb", "4b", 0, 0.5, 0], ["Si", "2a", 0, 0, 0.2477], ["Br", "2a", 0, 0, 0.4947], ["Cl", "2a", 0, 0, 0.0217], ["Cl", "8c", 0.2256, 0.2256, 0.2497]], "relaxed_in": "r²SCAN+rVV10", "starting_structure": "a calculated one from the Alexandria database"}, "values": {"band_gap_eV": 3.84, "gap_type": "direct", "valence_top_at": "Γ", "conduction_bottom_at": "Γ", "least_direct_gap_eV": 3.84, "band_gap_with_spin_orbit_eV": 3.72, "least_direct_gap_with_spin_orbit_eV": 3.72}, "ground_state": {"method": "r²SCAN+rVV10", "program": "dft", "energy_above_hull_meV_per_atom": 18, "band_gap_eV": 3.02, "magnetic_order": "none"}, "run_times": {"this_property": ["HSE06 single point with band energies (9 atoms, 3×3×3 k-mesh, bands at 4 k-points): 12 s on 16 vCPUs (Intel Xeon).", "r²SCAN+SOC single point with band energies (9 atoms, 3×3×3 k-mesh, with a search for the band edges over many further k-points): 6 s on 16 vCPUs (Intel Xeon).", "HSE06+SOC single point (9 atoms, 3×3×3 k-mesh): 40 s on 16 vCPUs (Intel Xeon).", "r²SCAN single point, 2 runs (9 atoms): 9 s (75 k-points) and 15 s (192 k-points) on 4 vCPUs (Intel Xeon).", "r²SCAN single point with band energies, 2 runs (9 atoms, 75 k-points): 9 s (bands at 3 k-points) and 16 s (bands at 34 k-points) on 4 vCPUs (Intel Xeon).", "Together these used 19 vCPU-minutes."]}}